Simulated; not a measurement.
{"formula": "Ba2PdSn2", "space_group": "C2/m", "property": "Mössbauer parameters", "of": {"nucleus": "119Sn"}, "method": {"name": "r²SCAN", "program": "dft", "known_error": "In our tests its isomer shifts missed 27 measured ones by 0.12 mm/s on average, and its splittings were typically a quarter off, and too large for tin(II)."}, "notes": ["The parameters are for atoms at rest. Velocities are for the γ ray of 23.87 keV. The splitting has the sign of eQVzz, for the excited level's tabulated quadrupole moment Q of −132 mb (Stone, IAEA, INDC(NDS)-0833, 2021). A site's number counts its element's sites in the structure's order.", "The isomer shift is against CaSnO₃ or SnO₂, from the density at the nucleus by a straight line that is fitted to the measured shifts of 27 sites. How well it ranks similar crystals hasn't been tested.", "Spin–orbit coupling is left out, which can move the gradients at and beside Sn. In our tests it moved some heavy elements' by next to nothing, and Bi's in Bi₂Se₃ by over half.", "Where the asymmetry is near 1, the signs and Vzz's axis say little."], "values": {"sites": {"Sn1": {"isomer_shift_mm_per_s": 1.99, "quadrupole_splitting_mm_per_s": 0.91, "Vzz_1e21_V_per_m2": -9.86, "asymmetry": 0.85, "Vzz_axis": "at 30° to its shortest bond (to Pd)"}, "Sn2": {"isomer_shift_mm_per_s": 1.98, "quadrupole_splitting_mm_per_s": -0.99, "Vzz_1e21_V_per_m2": 11.2, "asymmetry": 0.62, "Vzz_axis": "towards a neighbouring Sn"}}, "mean_isomer_shift_mm_per_s": 1.99}, "structure": {"cell": {"a": 12.444, "b": 4.714, "c": 11.988, "beta": 110.17}, "sites": [["Ba", "4i", 0.0305, 0, 0.1688], ["Ba", "4i", 0.1838, 0, 0.6162], ["Pd", "4i", 0.3374, 0, 0.1749], ["Sn", "4i", 0.2842, 0, 0.9349], ["Sn", "4i", 0.4767, 0, 0.6119]], "relaxed_in": "r²SCAN", "starting_structure": "a calculated one from the Alexandria database"}, "ground_state": {"method": "r²SCAN", "program": "dft", "energy_above_hull_meV_per_atom": 81, "magnetic_order": "none"}, "notes_on_the_results": {"notes": ["By Löwdin's projections, Sn1's valence shell holds 1.42 s and 2.80 p electrons, of which the p orbital along the axis of Vzz holds 1.01 electrons, and the two across it 0.90 each on average; Sn2's valence shell holds 1.36 s and 2.98 p electrons, of which the p orbital along the axis of Vzz holds 0.86 electrons, and the two across it 1.06 each on average. These counts move charge from anions to cations, so they compare only between sites with like neighbours, and to about 0.03 electron. In our tests an imbalance of under 0.2 electron followed the gradient poorly. In a few test crystals an s electron was worth about +3.6 mm/s of shift, and a p electron −0.4."]}, "run_times": {"this_property": ["r²SCAN single point with electric field gradients, 2 runs (10 atoms): 30 s (675 k-points) and 39 s (1,152 k-points) on 16 vCPUs (AMD EPYC).", "r²SCAN single point (10 atoms, 288 k-points): 22 s on 16 vCPUs (AMD EPYC).", "Together these used 24 vCPU-minutes."]}}